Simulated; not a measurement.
{"formula": "Sr2Nb2O7", "space_group": "Cmc2_1", "property": "the electronic and static permittivities, Born charges and optical vibrations at Γ", "method": {"name": "the dielectric response, starting from the crystal as relaxed in revPBE+D3", "program": "our DFT code", "run_in": "revPBE+D3", "as_run": ["Our DFT code calculated the response to a field and the vibrations at Γ by perturbation theory in revPBE+D3, for the relaxed crystal."], "by_quantity": ["birefringence: revPBE+D3, of the electrons alone, at long wavelengths; in size", "refractive index: revPBE+D3, of the electrons alone, at long wavelengths"], "in_general": "Perturbation theory gives the electronic permittivity and, except in most magnets, the Born charges. Where it can't take the ground state's functional, another stands in. Harmonic vibrations give the ions' part. Against measurements, r²SCAN's electronic permittivity was typically 5% off (HSE06's 2%), at worst 31% high or 66% low, and the top frequency 3%. Across 120 crystals, r²SCAN's static permittivity was typically 4% off below 20, and 21% above. Our DFT code gives the electrons' response and force constants. A repeat uses VASP. Our own scripts take slopes where runs give only forces or Berry phases, impose symmetry and sum rules, find the modes, and apply Gonze and Lee's formulas."}, "notes": ["Our DFT code calculated the response to a field and the vibrations at Γ by perturbation theory in revPBE+D3, for the relaxed crystal."], "values": {"electronic_permittivity": 4.65, "static_permittivity": 53.0, "refractive_index": 2.156, "birefringence": 0.158, "lowest_optical_vibration_at_Γ_in_cm⁻¹": 35, "highest_vibration_at_Γ_without_the_longitudinal_shift_in_cm⁻¹": 841, "highest_vibration_at_Γ_with_the_longitudinal_shift_in_cm⁻¹": 856}, "structure": {"cell": {"a": 3.966, "b": 26.723, "c": 5.758}, "sites": [["Sr", "4a", 0, 0.0511, 0], ["Sr", "4a", 0, 0.2051, 0.4273], ["Nb", "4a", 0, 0.3373, 0.4642], ["Nb", "4a", 0, 0.4407, 1.0002], ["O", "4a", 0, 0.0495, 0.5301], ["O", "4a", 0, 0.1512, 0.0032], ["O", "4a", 0, 0.2835, 0.6731], ["O", "4a", 0, 0.3009, 0.1975], ["O", "4a", 0, 0.3864, 0.8071], ["O", "4a", 0, 0.4079, 0.3101], ["O", "4a", 0, 0.4907, 0.7511]], "relaxed_in": "revPBE+D3", "starting_structure": "a measured one from the Crystallography Open Database"}, "notes_on_the_results": {"notes": ["Electronic permittivity ε∞, with the ions held: 4.99 along a, 4.31 along b and 4.64 along c, with a mean of 4.65. Well below the gap and above the vibrations, the mean gives a refractive index of 2.156, and the birefringence is 0.158.", "Born charges in e, as means over directions, with their range over an element's sites: Sr +2.48 to +2.83, Nb +6.43 to +6.65, O −2.97 to −2.17.", "Static permittivity, with the ions free and the cell held: 79.7 along a, 48.7 along b and 30.5 along c, with a mean of 53.0. Of the 48.3 that the ions add to the mean, 12.7 comes from the vibration at 170 cm⁻¹ (kinetic energy 75% O, 15% Nb and 10% Sr), 9.48 from that at 35 cm⁻¹ (44% Sr, 33% Nb and 23% O) and 6.32 from that at 101 cm⁻¹ (52% Sr and 40% Nb). The polar vibrations' mean frequency, weighted by what each adds and taken over inverse squares, is 66 cm⁻¹.", "Optical vibrations at Γ, without the longitudinal shift, run from 35 to 841 cm⁻¹, and number 63. The lowest one's kinetic energy is 44% Sr, 33% Nb and 23% O, and the highest one's 92% O. With the field that a long polar wave brings, the highest frequency in any direction is 856 cm⁻¹, and that vibration's kinetic energy is 86% O and 13% Nb."]}, "run_times": {"this_calculation": ["Our DFT code, revPBE+D3 DFPT Γ-point phonons, permittivity and Born charges with their ground state (22 atoms, 40 k-points, further k-points of its own for the field's response): 46 s on 16 vCPUs (AMD EPYC).", "Our DFT code, revPBE+D3 DFPT Γ-point phonons with their ground state (22 atoms, 189 k-points): 99 s on 16 vCPUs (AMD EPYC).", "Together these used 39 vCPU-minutes."]}}